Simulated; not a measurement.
{"formula": "La4Mn3RuSi4", "space_group": "P-4m2", "property": "magnetic ground state among collinear orders", "method": {"name": "r²SCAN", "program": "our DFT code", "known_error": "On metals of V to Ni other than oxides and halides in our tests, it told rightly whether a magnet has a net moment or is an antiferromagnet in 82 of 96, made strong magnets' net moments 14% too large on average, and gave moments to 13 of 22 that have no magnetic order. Its competing phases and elements may have used any of our builds. Put on one zero, their energies agreed within 0.13 meV per atom in nine of ten, but about one magnetic run in fifty ended in another state."}, "notes": ["The moments are spins alone, and a site's is that within a sphere whose radius is about 0.4 of its atom's shortest bond.", "A label such as La1 counts that element's sites, in the structure's order.", "The polarisation is averaged over about 0.1 eV.", "Moments that are too large can reverse the polarisation's sign, as they do in iron.", "In our tests r²SCAN made most magnetic metals' net moments too large, a few by over half. A weak moment can be several times too large, and even a large one may not be real."], "caution": "Some of these results are doubtful; see the notes after them.", "structure": {"cell": {"a": 4.164, "c": 15.06}, "sites": [["La", "2g", 0, 0.5, 0.1661], ["La", "2g", 0, 0.5, 0.6594], ["Mn", "1a", 0, 0, 0], ["Mn", "1b", 0.5, 0.5, 0], ["Mn", "1c", 0.5, 0.5, 0.5], ["Ru", "1d", 0, 0, 0.5], ["Si", "2g", 0, 0.5, 0.4117], ["Si", "2g", 0, 0.5, 0.9026]], "relaxed_in": "r²SCAN", "starting_structure": "a calculated one, made by putting other elements into a structure from the Materials Project or the Crystallography Open Database and relaxing it with the learned potential PET-OMat"}, "values": {"magnetic_order": "ferrimagnetic", "kind_of_order_is_decided_in_this_method": false, "net_moment_μB_per_formula_unit": 1.93, "magnetisation_T": 0.086, "site_moments_μB": {"La1": -0.06, "La2": -0.08, "Mn1": -3.61, "Mn2": 3.57, "Mn3": 3.12, "Ru": -0.24, "Si1": -0.08}, "spin_polarisation_at_fermi_level_percent": 0, "list_of_orders": [{"order": "the ground state's order (spins opposed in all of the Mn1–Mn2 pairs at 2.94 Å, none of the Mn1–Mn1 pairs at 4.16 Å and none of the Mn2–Mn3 pairs at 7.53 Å)", "energy_meV_per_magnetic_atom": -145}, {"order": "spins opposed in all of the Mn1–Mn2 pairs at 2.94 Å, none of the Mn1–Mn1 pairs at 4.16 Å and half of the Mn2–Mn3 pairs at 7.53 Å", "energy_meV_per_magnetic_atom": -139}, {"order": "spins opposed in all of the Mn1–Mn2 pairs at 2.94 Å, none of the Mn1–Mn1 pairs at 4.16 Å and all of the Mn2–Mn3 pairs at 7.53 Å", "energy_meV_per_magnetic_atom": -128}, {"order": "parallel spins", "energy_meV_per_magnetic_atom": 0}]}, "ground_state": {"method": "r²SCAN", "program": "our DFT code", "energy_above_hull_meV_per_atom": 25}, "repeats": [{"of": "relaxation and ground state", "report": ["VASP relaxed La₄Mn₃RuSi₄ again in r²SCAN, from our DFT code's structure and magnetic order, with VASP's own PAW files and energies of the elements. Our DFT code's values are in brackets.", "It has space group P-4m2, with a = 4.162 Å (4.164 Å), c = 15.046 Å (15.060 Å), and no atom shifted by more than 0.007 Å within the cell.", "Formation energy: −0.643 eV per atom (−0.644).", "Volume: 21.72 Å³ per atom (21.76).", "Gap: 0.00 eV (0.00).", "Largest site moment: 3.62 μB (3.61).", "The repeat ended in the magnetic order that it was started in.", "The repeat started only from the ground state's magnetic order, so it doesn't test which order is lowest."], "run_times": {"this_calculation": ["VASP, r²SCAN single point, 5 runs (12 atoms, spin-polarised, light settings): from 11 min (18 k-points) to 2.3 h (144 k-points) on 4 vCPUs (AMD EPYC), summing to 3.7 h.", "VASP, r²SCAN single point, 7 runs (spin-polarised): from 33 min to 4.3 h (both of those: 24 atoms, 72 k-points, light settings) on 16 vCPUs, summing to 14 h.", "The learned potential PET-OMat, finite-difference Hessian to precondition DFT's relaxation, 4 runs: from 7 s (12 atoms) to 9 s (24 atoms) on 4 vCPUs (AMD EPYC), summing to 33 s.", "VASP, r²SCAN relaxation, 3 runs (12 atoms, spin-polarised): from 35 min (72 k-points, 7 steps) to 84 min (72 k-points, 5 steps) on 16 vCPUs, summing to 2.7 h.", "VASP, r²SCAN single point, unfinished, 3 runs (24 atoms, spin-polarised): from 6.0 h (72 k-points, light settings) to 6.0 h (98 k-points) on 16 vCPUs, summing to 18 h.", "VASP, r²SCAN single point, with its SCF unconverged, 3 runs (spin-polarised): from 73 min (12 atoms, 196 k-points) to 5.4 h (24 atoms, 72 k-points, light settings) on 16 vCPUs, summing to 8.5 h.", "VASP, check of an input that wasn't run, unfinished, 2 runs: 2 to 3 s each on 16 vCPUs.", "VASP, check of an input that wasn't run, unfinished: 1 s on 32 vCPUs (AMD EPYC).", "VASP, r²SCAN relaxation, with its SCF unconverged, 2 runs (24 atoms, 49 k-points, spin-polarised): 2.5 to 3.1 h each on 32 vCPUs.", "VASP, r²SCAN single point with band energies (12 atoms, 324 k-points, bands at 60 k-points, spin-polarised): 31 min on 16 vCPUs (Intel Xeon).", "Together these used 891 vCPU-hours."]}}], "notes_on_the_results": {"notes": ["By their coarse meshes of k-points, the list's energies can be several meV off.", "The magnetic order is undecided, since the lowest states are too close to rank with confidence. One of them has opposed spins and no net moment, and the values are for another. Spins are opposed in all of the Mn1–Mn2 pairs at 2.94 Å and in none of the Mn1–Mn1 pairs at 4.16 Å.", "This is the lowest state found from 25 collinear starts. The list's distances and energies, per Mn, are from rougher runs with fewer k-points, on one structure close to the final one. With the two compared states relaxed and with the full k-points, this state lies 129 meV per Mn below parallel spins. The list leaves out further states, from −70 up."]}}